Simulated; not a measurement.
{"step": "SiCl4* → SiCl3* + Cl*", "covered_by": "Cl*, 8 in the cell, or 6.8 a nm²", "face": "CoSi(100)", "about": "Part of a network of reactions for the thermal atomic layer deposition of CoSi on itself. The slab was cut from the crystal at rev-vdW-DF2's lattice (a = 4.419 Å), and is 7.5 Å thick, with its lowest 50% of atoms held and Co and Si outermost. In rev-vdW-DF2 it had the lowest surface energy, by only 1 to 3%, of 29 endings of 6 low-index faces that aren't polar, each in its smallest cell, at chemical potentials midway between those of the film's equilibria with its two neighbouring solids. In rev-vdW-DF2's tests of this slab with Cl, CO and an adatom, a finer k-mesh than the energies' moved an energy of adsorption by up to 0.008 eV (0.5%), a wider cell (where the site was the same) by 0.005 eV (0.3%), and more held layers by 0.01 eV (0.7%), where the percentages are of those energies' mean size. The clean slab has no moment in rev-vdW-DF2, but r²SCAN+rVV10 has a magnetic state that is 20 meV an atom lower, which isn't used.", "method": "Plane-wave PAW DFT in our DFT code. rev-vdW-DF2 made the structures and vibrations, from starts that learned potentials proposed, and r²SCAN+rVV10, optB88-vdW and RPBE are single points on those structures. optB88-vdW is close kin to rev-vdW-DF2, so their agreement shows little. RPBE has no dispersion, so it binds large fragments too weakly, to the slab and to each other. A star marks what is adsorbed. Energies are electronic, with no zero-point energy unless they say so. PET-MAD ran with D3 dispersion. The slab is Co48Si48, with its lowest 48 atoms held, in a cell of 1.17 nm² by 25 Å, with a dipole correction. Its k-mesh is 2×2 shifted for structures and 3×3 for energies, which are extrapolated from a Gaussian smearing of 0.2 eV. Each energy had a search for lower electronic states. rev-vdW-DF2's also tested for a magnet, and the other methods have spin only where it found one. In a bond or a structure the slab's atoms are marked (s) and the layer's (l), and z is from the slab's highest atom under the layer alone. Atoms count as bonded within 1.22 times the sum of their covalent radii plus 0.1 Å, and hollows of different stacking aren't told apart. Wavenumbers are with the slab held still, so by the reduced mass the stretch of a bond to one of its atoms is too low, by up to about half where that atom is much the lighter. The layer is held still too, so the stretch of a heavy atom's bond to one of its light atoms can be several times too low. The layer's copies are spectators, and whatever the equation names is added to them. Every structure has that same count, which stay whole on the slab but are arranged anew, and its energy is taken against the layer alone, as its own search arranged it, which needn't be the lowest way. What is added can squeeze the spectators into the rest of a small cell, which can cost more than on a wide face at this coverage. Only a metal atom that is added, bare or in a complex, may bond to spectators, and not if one of its ligands is their like. Any other bond to one counts as another species, and so as another step. Whether such a layer would form, or last at a process's temperature, isn't tested here. Each reactant and product is at its lowest found, in a cell of its own with the whole layer. But SiCl4* was sought by landing the free molecule, so a lower form may lie behind a barrier. A path may pass through such a form, and the values still count from the given one.", "the_layer_alone_in_rev-vdW-DF2": {"copies_by_their_bonds": {"Cl to 1 Co and 1 Si": 4, "Cl to 1 Co": 2, "Cl to 1 Si": 2}}, "search": "The learned potential PET-MAD began 18 scans and 40 guesses with the bonds half made, tried tops in 96 further arrangements of the spectators, and refined the lowest. DFT tried 2 of its lowest paths, and a lower one may exist. Moves between sites, of the spectators too, are taken to be faster than the step.", "known_errors": ["Against 15 barriers of small molecules on Ru, Rh, Ir and NiAl, derived from measurements (three are those of functionals that match molecular beams, one of them RPBE), the mean absolute error was 0.41 eV (46% of the mean size) in rev-vdW-DF2, 0.50 (55%) in r²SCAN+rVV10, 0.35 (39%) in optB88-vdW and 0.16 (18%) in RPBE. On average rev-vdW-DF2 put the 7 from the gas 0.56 eV (77%) too low, the 5 splittings on the surface 0.29 eV (31%) too low and the 3 recombinations 0.28 eV (22%) too high. In rev-vdW-DF2, 29 differences between them of over 0.2 eV (0.87 on average) were 58% off, and 86% had the right sign. So rev-vdW-DF2 missed our pass mark (0.2 eV and 25%, with differences under 50% off and 85% right in sign). RPBE met it. Trends between faces are barely tested. No measured case had a halogen, a precursor or a large ligand, or was on Mo or a silicide.", "That check is of clean faces. Among spectators only two values were checked, water's binding among O on Ru and CO's barrier to burning among O on Rh (with 0.44 of a layer, against the measured 0.5), and the mean absolute error was 0.18 eV (20% of the mean size) in rev-vdW-DF2, 0.33 (37%) in r²SCAN+rVV10, 0.18 (21%) in optB88-vdW and 0.27 (30%) in RPBE. These are too few for a pass.", "A lower arrangement may exist. A fragment that is no step's reactant has seldom had such a start.", "Of 161 random states and tops on covered faces, a search twice as long from another seed found one lower by over 0.1 eV for 29 (18%), by 1.12 eV at most, and only a higher one for 25. It found one for 1 of the 2 that had none.", "In 14 random cases with no spin in the narrower cells, VASP's r²SCAN+rVV10 gave the saddles' heights over their two ends within 0.008 eV of this program's on average (1.0% of their mean size), and 0.04 eV at worst."], "outcome": "The top is a saddle that was converged on DFT's forces, with a negative curvature along its mode. DFT relaxations from its two sides gave the structures before and after it. Those could stop at 0.05 eV/Å, so either may be a shelf and no true minimum. It's the highest point of a path of several stages, not all of which DFT followed. The reactants are still whole on both sides of this saddle, so it only changes how they're bound. A further search went on from there towards the products, and its top lies 0.28 eV lower in rev-vdW-DF2.", "top_above_the_reactants_eV": {"covered": {"rev-vdW-DF2": 1.79, "r²SCAN+rVV10": 1.87, "optB88-vdW": 1.86, "RPBE": 3.28, "range": "1.49 eV, 68% of their mean size (0.08 eV without RPBE)"}, "clean": {"rev-vdW-DF2": 0.52, "r²SCAN+rVV10": 0.64, "optB88-vdW": 0.57, "RPBE": 0.82}}, "top_above_the_free_molecule_eV": {"covered": {"rev-vdW-DF2": 1.43, "r²SCAN+rVV10": 1.46, "optB88-vdW": 1.34, "RPBE": 3.57, "range": "2.23 eV, 114% of their mean size (0.12 eV without RPBE)", "signs": "agree"}, "clean": {"rev-vdW-DF2": -0.11, "r²SCAN+rVV10": -0.1, "optB88-vdW": -0.15, "RPBE": 1.08}}, "rise_of_the_top_from_the_clean_face_eV": {"rev-vdW-DF2": 1.54, "r²SCAN+rVV10": 1.56, "optB88-vdW": 1.49, "RPBE": 2.49, "range": "1.00 eV, 56% of their mean size (0.07 eV without RPBE)", "signs": "agree"}, "rates": {"about": "By transition-state theory, at kT/h over the highest in free energy of the top and the two sides, with no tunnelling, diffusion or count of equivalent paths. Where two fragments meet, a constant is per site, and is to be multiplied by both coverages. The adsorbate's atoms vibrate harmonically on a rigid slab, with imaginary modes and those under 50 cm⁻¹ raised to that, which understates the entropy of what is loosely bound. They leave out the layer's own vibrations and the entropy of its arrangements. The products apart have no energy here, so no rise to them is counted.", "°C": [200, 300, 400], "forward": {"rev-vdW-DF2_zero_point_change_to_the_top_eV": -0.01, "rev-vdW-DF2_prefactor_over_the_top_at_300_°C_per_s": "2.0e+11", "log10_rate_constant_per_s": {"rev-vdW-DF2": [-7.7, -4.3, -2.0], "r²SCAN+rVV10": [-8.4, -5.0, -2.6], "optB88-vdW": [-8.3, -4.9, -2.5], "RPBE": [-23.5, -17.5, -13.2], "range": [15.8, 13.2, 11.2], "range_without_RPBE": [0.7, 0.7, 0.6]}}, "from_the_gas": {"about": "Of an ideal gas that is trapped at every collision, and then either leaves or takes this step, on 15 sites a nm². It assumes a free way to where the path begins, which may be a ready hole in the layer, so the real chance may be orders of magnitude lower.", "collisions_per_site_and_s_at_10_Pa": [6200.0, 5600.0, 5200.0], "log10_chance_per_collision_if_the_way_in_is_free": {"rev-vdW-DF2": [-20.1, -17.3, -15.2], "r²SCAN+rVV10": [-20.5, -17.6, -15.5], "optB88-vdW": [-19.2, -16.5, -14.6], "RPBE": [-42.9, -36.1, -31.3], "range": [23.7, 19.6, 16.7], "range_without_RPBE": [1.3, 1.1, 0.9]}}}, "in_rev-vdW-DF2": {"apart": {"SiCl4*": "it lies clear of the slab"}, "along_the_path": {"before": {"eV_against_the_top_on_the_structures_mesh": -1.08, "parting_Si2–Cl5_Å": 2.02, "bonded": "Cl to 1 Co"}, "top": {"eV_against_the_top_on_the_structures_mesh": 0.0, "parting_Si2–Cl5_Å": 2.16, "bonded": "Si to 1 Co; Cl to 1 Co (×2)"}, "after": {"eV_against_the_top_on_the_structures_mesh": -0.22, "parting_Si2–Cl5_Å": 2.31, "bonded": "Si to 1 Co; Cl to 1 Co (×2)"}}, "at_the_top": {"bonds_to_the_slab_Å": {"Si2–Co(s)": [2.83], "Cl3–Co(s)": [2.32], "Cl5–Co(s)": [2.52]}, "own_bonds_Å": {"Cl1–Si2": 2.07, "Si2–Cl3": 2.15, "Si2–Cl4": 2.06, "Si2–Cl5": 2.16}, "bader_charge_e": -0.15, "bader_charges_e": {"Cl1": -0.69, "Si2": 2.52, "Cl3": -0.64, "Cl4": -0.7, "Cl5": -0.64}, "work_function_eV": {"the_layer_alone": 6.11, "with_it": 5.66}, "wavenumbers_cm-1": "104i 50 60 83 103 131 161 169 179 212 239 299 444 469 536", "to_the_nearest_spectators_Å": ["Cl5–Cl(l) 3.20", "Cl3–Cl(l) 3.20", "Cl4–Cl(l) 3.21"], "structure_Å": "Cl1 0.00 0.00 4.26; Si2 0.84 -0.61 2.47; Cl3 1.75 1.27 1.98; Cl4 2.46 -1.76 3.03; Cl5 -0.80 -1.92 1.97; Co(s) 1.44 0.34 -0.13; Co(s) -1.56 -2.73 -0.29; Cl(l) -1.27 -5.09 1.97; Cl(l) 4.66 0.24 1.10; Cl(l) 1.91 -4.55 1.53"}}, "notes": ["SiCl4* is bound differently on the clean face (Cl to 1 Co), so the two faces' values are of unlike states.", "In RPBE the reactant lies above the free molecule at this structure, so barriers and rates from that state mean little there."], "notes_on_the_results": {"doubts": ["The top, with the layer, moves an atom of the slab by about 1.13 Å, so it doesn't simply lie on the face as that was cut."]}, "run_times": ["a search for a fragment's layers with the learned potential PET-MAD (114 atoms): 3,923 s on 16 vCPUs (AMD EPYC).", "anneals by molecular dynamics, and relaxations with a learned potential, and not DFT (104 atoms): 164 s on one shared H100.", "relaxations with a learned potential, and not DFT (104 atoms): 1 s on one shared H100.", "rev-vdW-DF2 relaxation of a slab in our DFT code, 5 runs (104 atoms): 70 to 242 s each on 16 vCPUs (AMD EPYC, Intel Xeon).", "rev-vdW-DF2 single point on a slab in our DFT code, with a search for lower electronic states, 3 runs (104 to 109 atoms): 36 to 2,641 s each on 16 vCPUs (AMD EPYC, Intel Xeon).", "a search for a fragment's poses with the learned potential PET-MAD (101 atoms): 779 s on 16 vCPUs (AMD EPYC).", "a search for a step's saddles with the learned potential PET-MAD, 3 runs (101 to 109 atoms): 2,696 to 3,073 s each on 16 vCPUs (AMD EPYC).", "a search for a fragment's poses among spectators with the learned potential PET-MAD (109 atoms): 360 s on 16 vCPUs (AMD EPYC).", "rev-vdW-DF2 search for a saddle and its ends in our DFT code, with the learned potential PET-MAD choosing the steps, 3 runs (109 atoms): 517 to 1,805 s each on 16 vCPUs (AMD EPYC, Intel Xeon).", "r²SCAN+rVV10 single point on a slab in our DFT code, with a search for lower electronic states, 2 runs (104 to 109 atoms): 156 to 166 s each on 16 vCPUs (AMD EPYC).", "optB88-vdW single point on a slab in our DFT code, with a search for lower electronic states, 2 runs (104 to 109 atoms): 59 to 77 s each on 16 vCPUs (AMD EPYC).", "RPBE single point on a slab in our DFT code, with a search for lower electronic states, 2 runs (104 to 109 atoms): 48 to 56 s each on 16 vCPUs (AMD EPYC).", "rev-vdW-DF2 force constants of an adsorbate by finite differences in our DFT code (109 atoms): 461 s on 16 vCPUs (AMD EPYC)."]}